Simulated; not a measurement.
{"formula": "Yb2Ge2O7", "space_group": "Fd-3m", "property": "surface energy and band edges", "of": {"face": "(3 1 1)", "terminations": ["half a plane of O, with 2 Yb (out of Yb3Ge) at 0.23 Å, 2 O at 0.46 Å, O at 1.02 Å, half a plane of O at 1.20 Å and O at 1.34 Å beneath it as cut", "half a plane of O, with YbGe (out of Yb3Ge) at 0.97 Å, half a plane of O at 1.20 Å and O at 1.76 Å beneath it as cut"]}, "method": {"name": "r²SCAN on a slab", "program": "dft"}, "notes": ["The cut isn't flat, but goes round some atoms.", "The cut breaks 17.5 Yb–O (2.13 to 2.43 Å) and 8.7 Ge–O (1.90 Å) bonds per nm², for the two new faces together.", "The slab's two sides differ, so its energy and stress are their means, and any pair of numbers is in the order of the terminations.", "The slab is bare and stoichiometric. A learned potential (PET-OMat) chose its cut and starting positions, from which r²SCAN relaxed it, with its middle held.", "The values leave out spin–orbit coupling.", "The remaining notes are on the crystal's structure and ground state.", "r²SCAN binds trivalent Yb too weakly, by about 0.6 eV for each Yb atom beyond its usual error, and divalent YbCl₂ by 0.4, in our tests against measurement. It also puts Yb's filled 4f levels too high, which narrows the gap of a compound of divalent Yb or closes it.", "Beside the open 4f shell of trivalent Ce, Eu or Yb, the gap in r²SCAN usually opens at the 4f levels, and was 4 to 8 times too narrow in our tests on five oxides.", "With spin–orbit coupling a gap in r²SCAN is usually too narrow, so it needn't be nearer the real one than the gap without.", "r²SCAN can choose the wrong magnetic order, or give one to a crystal that really has none."], "caution": "The crystal's structure or ground state is in some doubt; see the notes after the results.", "values": {"mean_surface_energy_J_per_m2": null, "ionisation_energy_eV": null, "electron_affinity_eV": null}, "structure": {"origin_choice": 2, "cell": {"a": 9.83}, "sites": [["Yb", "16c", 0, 0, 0], ["Ge", "16d", 0.5, 0.5, 0.5], ["O", "8a", 0.125, 0.125, 0.125], ["O", "48f", 0.4222, 0.125, 0.125]], "relaxed_in": "r²SCAN", "starting_structure": "a measured one from the Crystallography Open Database", "slab": {"atoms": 132, "thickness_A": 17.8, "surface_cell": {"a": 6.95, "b": 12.04, "gamma": 106.8}}}, "ground_state": {"method": "r²SCAN", "program": "dft", "energy_above_hull_meV_per_atom": 0, "magnetic_order": "ferromagnetic", "kind_of_order_is_decided_in_this_method": false}, "notes_on_the_results": {"notes": ["The slab, or the cell that it's set against, may not have kept the crystal's state of spins and orbitals, since the slab has under a quarter of that cell's gap. More than 3.5 Å below the face, neighbouring atoms move 0.5 Å against each other as the slab relaxes, so it may no longer be a piece of this crystal. So its figures are unreliable, and none is given as a value.", "The remaining notes are on the crystal's structure and ground state.", "The magnetic order is undecided, since the lowest states are too close to rank with confidence.", "The gap depends on the order: in r²SCAN and on the same k-points, another state, with opposed spins and no net moment, has a gap that is 0.08 eV wider."], "on_the_method": {"known_error": "None applies, since it gives no value."}}, "run_times": {"this_property": ["The learned potential PET-OMat, first guess at the structure, which DFT may not use (22 atoms): 8 s on 4 vCPUs (Intel Xeon).", "The learned potential PET-OMat, screening and relaxations of candidate slabs, 5 runs: from 2.5 min (at most 96 atoms, 1 face) to 6.3 min (at most 96 atoms, 4 faces) on 16 vCPUs (AMD EPYC), summing to 20 min.", "r²SCAN single point, 18 runs (spin-polarised): from 36 s (66 atoms, 6 k-points, cell with vacuum) to 53 min (176 atoms, 10 k-points, cell with vacuum) on 16 vCPUs, summing to 2.8 h.", "r²SCAN single point, 4 runs (22 atoms, spin-polarised): from 82 s (150 k-points) to 3.0 min (180 k-points) on 4 vCPUs (Intel Xeon), summing to 7.4 min.", "r²SCAN single point, 6 runs (spin-polarised, cell with vacuum): from 15 min to 57 min (both of those: 176 atoms, 32 k-points) on 32 vCPUs, summing to 3.3 h.", "r²SCAN relaxation in a fixed cell, 6 runs (spin-polarised, cell with vacuum): from 2.1 min (66 atoms, 12 k-points, 7 steps) to 14 min (110 atoms, 18 k-points, 5 steps) on 16 vCPUs, summing to 47 min.", "r²SCAN relaxation in a fixed cell, 2 runs (18 k-points, spin-polarised, cell with vacuum): 21 min (132 atoms, 8 steps) and 36 min (176 atoms, 7 steps) on 32 vCPUs (Intel Xeon).", "r²SCAN single point with band energies, 2 runs (spin-polarised, cell with vacuum): 38 min (176 atoms, 32 k-points, bands at 15 k-points) and 48 min (132 atoms, 40 k-points, bands at 17 k-points) on 32 vCPUs (Intel Xeon).", "r²SCAN single point with band energies, 2 runs (22 atoms, bands at 1 k-point, spin-polarised): 13 s (3×3×3 k-mesh) and 21 s (5×5×5 k-mesh) on 4 vCPUs (Intel Xeon).", "r²SCAN single point with band energies (110 atoms, 15 k-points, bands at 14 k-points, spin-polarised, cell with vacuum): 4.5 min on 16 vCPUs (AMD EPYC).", "HSE06 single point (22 atoms, 3×3×3 k-mesh, spin-polarised): 50 s on 16 vCPUs (AMD EPYC).", "HSE06 single point with band energies (22 atoms, 3×3×3 k-mesh, bands at 1 k-point, spin-polarised): 1.9 min on 16 vCPUs (AMD EPYC).", "HSE06 single point, with its SCF unconverged, 4 runs (spin-polarised, cell with vacuum): from 22 min (66 atoms, 6 k-points) to 2.9 h (110 atoms, 9 k-points) on 32 vCPUs (Intel Xeon), summing to 6.3 h.", "Together these used 450 vCPU-hours.", "These runs were for 7 cuts of its faces together."]}}